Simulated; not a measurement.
{"conductor": "TiN (rock salt)", "boundary": "Σ19 (532)[-111] symmetric tilt boundary", "disorientation_deg": 46.8, "series": ["The resistance of grain boundaries in TiN (rock salt): symmetric tilt about [-111]", "The resistance of the Σ19 (532)[-111] symmetric tilt boundary in cubic conductors"], "method": "Landauer transmission at zero bias between two semi-infinite perfect crystals, from plane-wave PAW DFT in our DFT code, in r²SCAN, PBEsol and LAK (the meta-GGA of Lebeda, Aschebrock and Kümmel), all on one structure. The junction's potential comes from a slab of 282 atoms, with about 15 Å or more of each crystal, k-points that span 57 Å or more, Fermi–Dirac occupations at 300 K and no search for lower electronic states. Each crystal's potential comes from a bulk run of its own. The plane waves fade out smoothly around 510 eV in r²SCAN, 480 eV in PBEsol and 570 eV in LAK. The conductance per area, G, is averaged over the electrons' energies at 300 K, with the atoms at rest, and is summed over 258 inequivalent k-points in r²SCAN, which the program refined. With G₁ and G₂ the perfect crystals' ballistic conductances, the specific resistance is 1/G − (1/G₁ + 1/G₂)/2, a formula that takes the arriving electrons' directions to be randomised. 1 fΩ m² is 10⁻¹⁵ Ω m². In r²SCAN, PBEsol and LAK we left out the program's second self-consistent run, at 300 K and on refined k-points.", "structure_found_by": "The clean boundary is flat, ordered and at 0 K. 526 trials on interatomic potentials, ranked by the learned potential PET-MAD, proposed its forms, at the crystal's own composition. r²SCAN relaxed the best in a periodic bicrystal, whose boundaries are about 13 Å apart, and this is the lowest that ended soundly, or the simplest that ties with it. It was then set between two perfect crystals at r²SCAN's lattice, which were held at the offset of that bicrystal's grains, and r²SCAN relaxed the 19 Å between them again, in a slab with about 7 Å or more of each.", "tests": "On 15 ordered grain boundaries in 11 conductors, 25 Å of each crystal in the slab changed the resistance by at most 0.5%. Relaxing a region about 10 Å thicker around each of those boundaries changed its resistance by at most 2%. As a second code, SIESTA with TBtrans repeated 200 of our smaller ordered boundaries in PBEsol, on the same structures and by the same formula. Of those, 95 had a guest, and 183 were drawn at random. It gave no result on 2 more. Our DFT code's whole resistance differed from SIESTA's by a median 1.3%, and by at most 20%.", "lab_check": "We found no usable measurement of the resistance of a boundary or fault in such a compound. On elemental metals' clean boundaries this method missed its lab check, as in earlier studies, since real polycrystals resisted up to several times as much.", "doubts": ["Some of these results are doubtful; see the notes after them."], "results": {"r²SCAN": {"specific_resistance_fOhm_m2": 1.28, "conductance_per_fOhm_m2": 0.4857, "perfect_crystal's_ballistic_conductance_per_fOhm_m2": 1.28, "percent_of_channels_reflected": 62.1, "program's_estimate_of_the_k_sum's_error_in_the_conductance_percent": 0.6}, "PBEsol": {"specific_resistance_fOhm_m2": 1.27, "conductance_per_fOhm_m2": 0.4883, "perfect_crystal's_ballistic_conductance_per_fOhm_m2": 1.28, "percent_of_channels_reflected": 61.9, "program's_estimate_of_the_k_sum's_error_in_the_conductance_percent": 0.6}, "LAK": {"specific_resistance_fOhm_m2": 1.28, "conductance_per_fOhm_m2": 0.4861, "perfect_crystal's_ballistic_conductance_per_fOhm_m2": 1.28, "percent_of_channels_reflected": 62.1, "program's_estimate_of_the_k_sum's_error_in_the_conductance_percent": 0.6}}, "range_across_methods_as_percent_of_their_mean": 0.9, "resistivity_that_one_such_boundary_across_a_line_every_10_nm_would_add_uOhm_cm": {"r²SCAN": 12.8, "PBEsol": 12.7, "LAK": 12.8}, "copper_calculated_likewise": {"boundary": "Σ5 (210)[001] symmetric tilt boundary", "specific_resistance_fOhm_m2": {"r²SCAN": 0.142, "PBEsol": 0.14, "LAK": 0.146}, "this_boundary's_over_that": {"r²SCAN": 9.0, "PBEsol": 9.1, "LAK": 8.8}}, "the_boundary": {"about": "In r²SCAN, for the clean boundary in the periodic bicrystal. A bond joins unlike atoms within 2.64 Å. An atom is disturbed if its neighbours lie, as a root mean square, over a tenth of the shortest bond from their places in either grain.", "lattice_constants_A": [4.232, 4.232, 4.232], "energy_J_m2": 2.595, "excess_volume_A3_per_A2": 0.51, "repeat's_area_A2": 55.2, "the_boundary's_plane_is": "no mirror or glide plane", "disturbed_atoms_per_nm2": 56.2, "net_bonds_missing_per_nm2": 19.9, "shortest_distances_A": {"bicrystal": {"N–N": 2.49, "N–Ti": 1.95, "Ti–Ti": 2.61}, "bulk": {"N–N": 2.99, "N–Ti": 2.12, "Ti–Ti": 2.99}}}, "its_electrons": {"method": "r²SCAN", "percent_reflected_at_0.15_eV_below_the_Fermi_level_at_it_and_0.15_eV_above": [63, 62, 61], "least_and_most_Bader_charge_e": {"between_the_crystals": {"N": [-1.85, -1.57], "Ti": [1.48, 1.88]}, "in_the_lower_crystal": {"N": -1.83, "Ti": 1.83}}}, "structure": {"repeat_in_the_plane_A": [[7.3304, 0.0, 0.0], [-2.4434, 7.5312, 0.0]], "lower_crystal": {"fills_the_heights_below_A": 3.212, "vectors_A": [[7.3304, 0.0, 0.0], [-2.4434, 7.5312, 0.0], [0.0, -2.9729, 0.3433]], "atoms_A": [["Ti", 6.103, 1.226, 6.13], ["N", 7.325, 1.622, 9.563]]}, "atoms_between_A": [["N", 2.442, 2.418, 3.379], ["Ti", 6.098, 2.421, 3.387], ["N", -0.001, 6.977, 3.723], ["Ti", 3.659, 6.987, 3.726], ["N", -0.002, 4.0, 4.071], ["Ti", 3.663, 4.003, 4.07], ["N", -0.005, 1.028, 4.411], ["Ti", 3.663, 1.029, 4.409], ["N", 4.883, 5.588, 4.757], ["Ti", 1.218, 5.591, 4.765], ["N", 4.882, 2.612, 5.099], ["Ti", 1.225, 2.603, 5.09], ["N", 2.439, 7.169, 5.448], ["Ti", -1.217, 7.169, 5.435], ["N", 2.433, 4.202, 5.792], ["Ti", -1.221, 4.191, 5.807], ["N", 2.435, 1.225, 6.133], ["Ti", 6.108, 1.216, 6.119], ["N", 0.0, 5.784, 6.471], ["Ti", 3.675, 5.781, 6.469], ["Ti", 3.657, 2.814, 6.801], ["N", -0.004, 2.813, 6.818], ["Ti", 1.202, 7.376, 7.166], ["N", 4.879, 7.373, 7.162], ["N", 4.889, 4.403, 7.494], ["Ti", 1.222, 4.405, 7.517], ["N", 4.887, 1.419, 7.839], ["Ti", 1.199, 1.442, 7.845], ["Ti", -1.214, 6.001, 8.166], ["N", 2.437, 5.979, 8.194], ["N", 2.44, 3.011, 8.542], ["Ti", 6.077, 3.017, 8.546], ["N", 2.439, 0.034, 8.869], ["Ti", 6.1, -0.005, 8.925], ["Ti", 3.688, 4.58, 9.204], ["N", -0.001, 4.59, 9.216], ["Ti", 3.676, 1.62, 9.541], ["N", -0.03, 1.635, 9.559], ["N", 4.874, 6.179, 9.93], ["Ti", 1.249, 6.125, 9.974], ["N", 4.861, 3.204, 10.25], ["Ti", 1.195, 3.225, 10.32], ["Ti", 1.197, 0.261, 10.578], ["N", 4.878, 0.214, 10.615], ["Ti", -1.199, 4.854, 10.851], ["N", 2.505, 4.794, 10.885], ["Ti", 6.157, 1.772, 11.222], ["N", 2.408, 1.834, 11.295], ["N", -0.091, 6.41, 11.671], ["Ti", 3.513, 6.472, 11.808], ["N", -0.116, 3.376, 11.922], ["Ti", 3.494, 3.378, 11.934], ["Ti", 3.543, 0.355, 12.127], ["N", -0.015, 0.476, 12.169], ["Ti", 0.966, 2.312, 13.339], ["Ti", 5.939, 3.9, 13.4], ["N", 2.299, 3.837, 13.4], ["N", 2.354, 6.888, 13.468], ["Ti", -1.332, 6.923, 13.494], ["N", 4.751, 2.357, 13.703], ["N", 4.857, 5.349, 14.221], ["Ti", 1.297, 5.302, 14.215], ["N", 0.064, 0.769, 14.644], ["Ti", 3.67, 0.817, 14.688], ["N", -0.019, 3.695, 14.84], ["Ti", 3.607, 3.735, 14.904], ["Ti", 3.67, 6.709, 15.125], ["N", -0.02, 6.707, 15.196], ["Ti", 6.141, 2.081, 15.505], ["N", 2.458, 2.13, 15.621], ["N", 2.411, 5.133, 15.894], ["Ti", -1.227, 5.151, 15.941], ["N", 4.899, 0.552, 16.264], ["Ti", 1.254, 0.564, 16.262], ["Ti", 1.208, 3.485, 16.534], ["N", 4.894, 3.52, 16.606], ["Ti", 1.205, 6.502, 16.924], ["N", 4.888, 6.514, 16.935], ["N", 0.003, 1.942, 17.284], ["Ti", 3.692, 1.969, 17.345], ["Ti", 3.648, 4.925, 17.609], ["N", 0.007, 4.913, 17.628], ["Ti", 6.116, 0.358, 17.938], ["N", 2.456, 0.36, 17.988], ["N", 2.441, 3.336, 18.312], ["Ti", 6.103, 3.34, 18.307], ["N", 2.448, 6.305, 18.656], ["Ti", -1.218, 6.301, 18.672], ["N", 4.905, 1.743, 19.015], ["Ti", 1.244, 1.744, 19.027], ["N", 4.884, 4.721, 19.338], ["Ti", 1.228, 4.705, 19.34], ["N", 0.002, 0.162, 19.682], ["Ti", 3.673, 0.152, 19.688], ["N", 0.003, 3.134, 20.026], ["Ti", 3.681, 3.135, 20.038], ["N", 0.005, 6.106, 20.376], ["Ti", 3.68, 6.104, 20.385], ["N", 2.451, 1.551, 20.726], ["Ti", 6.115, 1.552, 20.712], ["N", 2.45, 4.523, 21.059], ["Ti", -1.208, 4.524, 21.065], ["N", 2.455, 7.494, 21.41], ["Ti", -1.217, 7.502, 21.411], ["N", 4.896, 2.94, 21.753], ["Ti", 1.223, 2.944, 21.745]], "upper_crystal": {"fills_the_heights_above_A": 21.92, "vectors_A": [[-7.3304, 0.0, 0.0], [2.4434, -7.5312, 0.0], [0.0, 2.9729, 0.3433]], "atoms_A": [["Ti", -1.217, 6.305, 18.659], ["N", -2.438, 5.909, 22.092]]}}, "notes_on_the_results": {"doubts": ["In the transmission's longer slab r²SCAN leaves a force of 0.11 eV/Å on a relaxed atom."]}, "run_times": ["r²SCAN relaxation between two leads, in our DFT code (186 atoms): 22 s on one H100.", "r²SCAN transmission in our DFT code (282 atoms): 184 s on one H100.", "PBEsol transmission in our DFT code (282 atoms): 184 s on one H100.", "LAK transmission in our DFT code (282 atoms): 213 s on one H100."]}